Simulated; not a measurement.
{"formula": "Sr2GeTe4", "space_group": "P2_1/m", "property": "band gap under pressure", "method": {"name": "r²SCAN+rVV10, from cells of slightly less and more volume with the shape and atoms relaxed, at 0 K", "program": "dft", "known_error": "In our tests of r²SCAN on nine mostly stiff crystals without moments, the gap's dE/d ln V was on average 1.0 eV from the measured one and its dE/dP 7 meV per GPa, though a soft crystal's error per GPa can be many times that."}, "notes": ["The slopes leave out spin–orbit coupling, which can change them."], "caution": "Some of these results are doubtful; see the notes after them.", "structure": {"cell": {"a": 7.56, "b": 7.584, "c": 8.889, "beta": 107.17}, "sites": [["Sr", "2e", 0.2446, 0.25, 0.0644], ["Sr", "2e", 0.235, 0.25, 0.5556], ["Ge", "2e", 0.769, 0.25, 0.1909], ["Te", "2e", 0.5938, 0.25, 0.4004], ["Te", "2e", 0.5863, 0.25, 0.8956], ["Te", "4f", 0, 0.0083, 0.7506]], "relaxed_in": "r²SCAN+rVV10", "starting_structure": "a guess, made by putting other elements into a known structure and scaling its cell"}, "values": {"gap_slope_with_pressure_meV_per_GPa": -77.8, "gap_slope_with_log_volume_eV": 2.23, "least_direct_gap_slope_with_log_volume_eV": 1.06, "hydrostatic_bulk_modulus_GPa": 28.7}, "ground_state": {"method": "r²SCAN+rVV10", "program": "dft", "energy_above_hull_meV_per_atom": 73, "band_gap_eV": 0.5, "band_gap_with_spin_orbit_eV": 0.4, "magnetic_order": "none"}, "notes_on_the_results": {"notes": ["With 2% less and more volume (steps of 0.02 in ln V), and the shape and atoms relaxed, the pressure changes by +0.61 and −0.54 GPa, which is a bulk modulus of 28.7 GPa. Each 1% of volume changes a by 0.28%, b by 0.38% and c by 0.36%, and the angles too.", "The r²SCAN+rVV10 gap changes by −47 meV when squeezed and by +43 meV when stretched, so dE/d ln V is 2.23 eV and dE/dP is −77.8 meV per GPa.", "The least direct gap changes by −23 meV when squeezed and by +20 meV when stretched, so its dE/d ln V is 1.06 eV and its dE/dP is −37.0 meV per GPa.", "Its elastic constants didn't settle whether the structure is mechanically stable, and these results are for it with its symmetry kept.", "The remaining notes are on the crystal's structure and ground state.", "Another structure of this formula, one built by analogy with a form of Sr₂GeSe₄, in space group Ama2, lies 39 meV per atom below the crystal.", "In r²SCAN+rVV10, a gap as narrow as this crystal's is often half the real one, or less."]}, "run_times": {"this_property": ["r²SCAN+rVV10 relaxation in a fixed cell, 7 runs (14 atoms, 80 k-points): from 18 s (3 steps) to 64 s (4 steps) on 16 vCPUs, summing to 4.1 min.", "r²SCAN+rVV10 single point with band energies, 3 runs (14 atoms, 48 k-points, bands at 34 k-points): 10 to 13 s each on 16 vCPUs (AMD EPYC), summing to 35 s.", "Together these used 75 vCPU-minutes."]}}